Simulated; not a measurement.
{"formula": "CdTiO3", "space_group": "R-3", "property": "Seebeck coefficient against doping and temperature", "of": {"carriers": "electrons"}, "method": {"name": "Boltzmann equation at a constant relaxation time, on HSE06's bands with spin–orbit coupling, as our own script fitted them to its levels and r²SCAN's", "program": "The DFT code and BoltzTraP2 26.3.1", "known_error": "In our only tests with gaps over 1 eV in r²SCAN, on three oxides and TiCoSb, whose gaps reach 2.2 eV, it fell short of all 14 measured coefficients, typically by a third."}, "notes": ["BoltzTraP2 interpolated the bands from 320 k-points that symmetry leaves distinct, and misses further points near the edges by about 2 meV.", "Each mass is that of one parabolic band with as many electrons and the same conductivity or Seebeck coefficient.", "The values without an axis are for grains of all orientations side by side.", "While one sign of carrier conducts, the coefficient depends on how the relaxation time changes with energy, and not on its length. The second set of values has scattering in proportion to the density of states, which in doped crystals missed measurements by more, nearly always falling short, and sometimes had the wrong sign.", "Doping only moves the Fermi level in the static crystal's bands, which is crude at 10²¹ per cm³. Phonon drag and polarons are left out, and whether the crystal can be so doped or so heated isn't calculated.", "The remaining notes are on the crystal's structure and ground state.", "In a wide-gap oxide of Ti, V, Nb, Ta, Mo or W, the gap in r²SCAN is typically 0 to 15% below the measured edge of absorption, by our tests."], "caution": "Some of these results are doubtful; see the notes after them.", "structure": {"cell": {"a": 5.247, "c": 14.866}, "sites": [["Cd", "6c", 0, 0, 0.1368], ["Ti", "6c", 0, 0, 0.3505], ["O", "18f", 0.0112, 0.3896, 0.9259]], "relaxed_in": "r²SCAN", "starting_structure": "a calculated one from the Materials Project"}, "values": {"net_doping_per_cm3": [1e+18, 1e+19, 1e+20, 1e+21], "seebeck_coefficient_microvolt_per_K": {"300 K": [-720, -521, -323, -127], "600 K": [-774, -576, -378, -179], "900 K": [-802, -604, -405, -205]}, "seebeck_coefficient_with_scattering_by_density_of_states_microvolt_per_K": {"300 K": [-716, -517, -320, -127], "600 K": [-768, -570, -371, -170], "900 K": [-790, -592, -393, -191]}, "seebeck_coefficient_by_axis_microvolt_per_K": {"a": {"300 K": [-727, -529, -330, -138], "600 K": [-791, -593, -395, -197], "900 K": [-822, -623, -425, -225]}, "c": {"300 K": [-716, -518, -319, -121], "600 K": [-764, -566, -367, -167], "900 K": [-788, -590, -391, -190]}}, "conductivity_over_relaxation_time_1e18_per_ohm_m_s": {"300 K": [0.013, 0.13, 1.3, 13], "600 K": [0.013, 0.13, 1.3, 12], "900 K": [0.012, 0.12, 1.2, 11]}, "conductivity_over_relaxation_time_by_axis_1e18_per_ohm_m_s": {"a": {"300 K": [0.0069, 0.069, 0.69, 7.0], "600 K": [0.0072, 0.072, 0.72, 7.3], "900 K": [0.0072, 0.072, 0.72, 7.2]}, "c": {"300 K": [0.026, 0.26, 2.6, 25], "600 K": [0.024, 0.24, 2.4, 22], "900 K": [0.02, 0.2, 2.0, 19]}}, "fermi_level_above_the_conduction_band_bottom_eV": {"300 K": [-0.16, -0.1, -0.04, 0.04], "600 K": [-0.36, -0.25, -0.12, 0.02], "900 K": [-0.58, -0.4, -0.22, -0.02]}, "conductivity_mass_in_electron_masses": {"300 K": [2.1, 2.1, 2.1, 2.2], "600 K": [2.2, 2.2, 2.2, 2.3], "900 K": [2.4, 2.4, 2.4, 2.5]}, "seebeck_mass_in_electron_masses": {"300 K": [5.8, 5.8, 5.7, 4.8], "600 K": [4.4, 4.4, 4.4, 4.0], "900 K": [3.6, 3.6, 3.6, 3.3]}, "highest_power_factor_over_relaxation_time_1e10_W_per_m_K2_s": {"300 K": 23, "600 K": 39, "900 K": 47}, "doping_at_that_power_factor_per_cm3": {"300 K": 6e+20, "600 K": 1e+21, "900 K": 1e+21}, "seebeck_coefficient_at_that_power_factor_microvolt_per_K": {"300 K": -172, "600 K": -179, "900 K": -205}, "gap_of_these_bands_eV": 4.65}, "ground_state": {"method": "r²SCAN", "program": "dft", "energy_above_hull_meV_per_atom": 0, "magnetic_order": "none"}, "notes_on_the_results": {"notes": ["The bands are r²SCAN's, corrected by a fit to HSE06's own levels at 40 k-points. Near the edges the fit misses a point that is left out of it by about 2 meV, on average.", "The bands have a gap of 4.65 eV, against a gap of 3.52 eV in r²SCAN with spin–orbit coupling.", "Within 0.3 eV of their bottom, the conduction bands have minima at a point near k = (0.27, −0.26, 0.07) (one valley). Here k is in the reciprocal axes of the conventional cell. Valleys with a barrier of under 15 meV between them count as one.", "The highest power factor is sought among the dopings of 10¹⁷ to 10²¹ per cm³ that give the coefficient the carriers' own sign, and leave the Fermi level within 0.5 eV of the gap. At 600 and 900 K it is still rising at one of those limits."]}, "run_times": {"this_property": ["r²SCAN+SOC single point with band energies, 6 runs (10 atoms, 98 k-points): from 7 s (bands at 10 k-points) to 30 s (bands at 100 k-points) on 16 vCPUs, summing to 98 s.", "Gaussian-process model of a hybrid's correction to the bands, 3 runs: 2 s each on 4 vCPUs (AMD EPYC), summing to 6 s.", "HSE06+SOC single point with band energies, 2 runs (10 atoms, 50 k-points, light settings): 73 s (bands at 12 k-points) and 78 s (bands at 18 k-points) on 16 vCPUs (AMD EPYC).", "BoltzTraP2, band interpolation and Boltzmann transport (10 atoms, 14 bands, 320 irreducible k-points): 9 s on 4 vCPUs (AMD EPYC).", "BoltzTraP2, band interpolation and search for valleys (10 atoms, 14 bands, 320 irreducible k-points): 2 s on 4 vCPUs (AMD EPYC).", "Together these used 68 vCPU-minutes."]}}